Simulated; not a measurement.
{"material": "amorphous B₀.₆La₀.₄O₀.₉₁N₀.₃₉ on monolayer WSe₂", "family": "amorphous insulators on monolayer channels", "design": {"channel": "WSe2", "host": "B", "guest": "La", "share": 0.4, "nitrogen": 0.3}, "what": "one periodic stack of amorphous B₀.₆La₀.₄O₀.₉₁N₀.₃₉ and monolayer WSe₂, with two interfaces", "formula": "La24W12B36H8N24O58Se24", "method": "A stack is periodic, with one perfect trigonal prismatic sheet of 12 formula units between the two faces of a film of the insulator. The film was melted and quenched alone by the learned potential PET-MAD, with every mass set to 25 u, and four hydrogens on each face, which extra anions balance (two H₂O in an oxide). Restraints kept it within 21 Å, the anions apart, and each hydrogen on an anion near its face. That potential, with D3's dispersion, laid the sheet on the film and set the stack's height. Then r²SCAN+rVV10 relaxed its atoms for up to about eight steps at Γ, and r²SCAN at one other k-point lined up the sheet and the film's middle by the potentials at their atoms. The insulator's edges are medians over 6 cells of the glass alone, which PET-MAD quenched and r²SCAN relaxed. They are from PBE0 with 1/ε∞ of exact exchange, in one snapshot of PET-MAD's zero-point and 300 K vibrations. The sheet is cut from the 2H crystal, as r²SCAN+rVV10 relaxes that. Its edges are the free sheet's in HSE06, each moved as spin–orbit coupling moves r²SCAN's. The code is our DFT code, but for the crystal, the spin–orbit shifts and the glass's ε∞, which are VASP's.", "check_against_measurements": {"summary": "This method failed its check, against 20 barriers for holes by photoemission on MoS₂ and WS₂ of one or more layers. A change of insulator was 1.31 eV off (root mean square), where 0.5 was allowed and predicting no change gives 1.28. The values were 1.0 eV off, and the worst, one each of TiO₂ and ZnO, 2.5 eV. Three changes of channel on silica were 0.95 eV off, against 0.57. Six conduction edges by internal photoemission were from 0.4 eV too low to 1.4 eV too high. These figures are from before hydrogen was tethered to the anions in the melt. The channel's gap, which the barrier for electrons subtracts, is unchecked, as are the density, the permittivity and the bonds.", "properties": {}}, "caveats": ["The barriers rest on the dipoles of the film's faces, which the potential and the assumed amount of hydrogen set, and the standard errors leave that out. The potential feels no long-range field, and nothing keeps a film unpolarised. So a stack's barriers are for the film's middle, between faces whose own can differ by 2 eV. An insulator that is grown on a sheet may meet it quite differently, and its screening of the sheet's gap isn't included.", "A stack has a gap if r²SCAN gives it over 0.3 eV at its one k-point. The others are averaged in, and the mean is unsound if they are the majority.", "By our own rule, a cell is partly crystallised if its cations' strongest Bragg peak is over half a perfect crystal's. Glassy ones have 0.15 to 0.4 of it, and some lie between.", "The hybrid's gaps of these glasses can miss those of real films by about 2 eV either way. Silica's is 9.9 eV against a measured 8.9 (Afanas'ev and Stesmans, 2000).", "The quick quench leaves defects in some films, such as molecules of water, or silicon with under four anions."], "this_stack": {"electron_barrier_ev": 1.893, "hole_barrier_ev": 1.373, "r2scan_gap_at_one_k_point_ev": 1.979}, "mean_of_all_stacks": {"electron_barrier_ev": 2.305, "hole_barrier_ev": 0.961, "percent_with_a_gap": 100.0}, "partly_crystallised": false, "strongest_bragg_peak_of_the_cations": 0.19, "closest_pair_across_without_hydrogen": {"atoms": "Se–O", "angstrom": 2.98}, "hydrogens_on_no_anion": 0, "oxygens_with_two_or_more_hydrogens": 0, "quench_ps": 15.3, "structure_from_learned_potential": {"lattice_angstrom": [[11.424, 0.0, 0.0], [-5.712, 9.894, 0.0], [0.0, 0.0, 27.385]], "sites_fractional": [["W", 0.1732, 0.6658, 0.0689], ["Se", 0.8415, 0.3347, 0.0092], ["Se", 0.8403, 0.3337, 0.1309], ["W", 0.3418, 0.0011, 0.0692], ["Se", 0.0064, 0.6668, 0.0088], ["Se", 0.0084, 0.6675, 0.1302], ["W", 0.1741, 0.1683, 0.07], ["Se", 0.8404, 0.834, 0.0092], ["Se", 0.8412, 0.834, 0.1309], ["W", 0.3411, 0.5007, 0.0698], ["Se", 0.0078, 0.1675, 0.0093], ["Se", 0.0076, 0.1675, 0.131], ["W", 0.5081, 0.834, 0.0691], ["Se", 0.1741, 0.4993, 0.0086], ["Se", 0.1745, 0.5012, 0.1306], ["W", 0.5075, 0.3341, 0.0697], ["Se", 0.174, 0.0009, 0.009], ["Se", 0.175, 0.001, 0.1298], ["W", 0.6742, 0.6674, 0.0701], ["Se", 0.3407, 0.3337, 0.0091], ["Se", 0.3411, 0.3345, 0.1307], ["W", 0.8417, 0.001, 0.0702], ["Se", 0.5079, 0.6671, 0.0087], ["Se", 0.5072, 0.6683, 0.1303], ["W", 0.6744, 0.1679, 0.0697], ["Se", 0.341, 0.8339, 0.0085], ["Se", 0.3392, 0.8317, 0.1289], ["W", 0.8404, 0.5004, 0.0701], ["Se", 0.5081, 0.1676, 0.0086], ["Se", 0.5073, 0.1674, 0.1301], ["W", 0.0066, 0.8337, 0.0697], ["Se", 0.6744, 0.501, 0.0092], ["Se", 0.6736, 0.5004, 0.1309], ["W", 0.0075, 0.334, 0.0702], ["Se", 0.6762, 0.0015, 0.0093], ["Se", 0.6736, 0.0009, 0.1299], ["B", 0.5086, 0.5944, 0.4611], ["N", 0.3371, 0.7248, 0.4285], ["B", 0.4494, 0.9054, 0.8918], ["N", 0.7852, 0.8236, 0.846], ["N", 0.261, 0.5274, 0.6712], ["La", 0.3608, 0.9488, 0.7323], ["N", 0.3257, 0.3681, 0.7992], ["O", 0.5591, 0.3016, 0.2833], ["O", 0.1883, 0.7816, 0.7996], ["B", 0.6191, 0.7632, 0.5187], ["O", 0.5617, 0.1533, 0.6987], ["B", 0.7405, 0.6081, 0.3679], ["O", 0.7113, 0.7441, 0.5438], ["O", 0.5177, 0.6779, 0.2947], ["N", 0.4908, 0.3116, 0.5741], ["O", 0.1546, 0.4487, 0.485], ["O", 0.8436, 0.3001, 0.3184], ["B", 0.5868, 0.6353, 0.2661], ["O", 0.5709, 0.8975, 0.2423], ["B", 0.4297, 0.3845, 0.5986], ["B", 0.0244, 0.8099, 0.7173], ["O", 0.0664, 0.2418, 0.5289], ["O", 0.9792, 0.8667, 0.5981], ["O", 0.406, 0.9769, 0.2255], ["B", 0.0732, 0.2787, 0.7296], ["La", 0.5332, 0.9975, 0.4851], ["N", 0.8314, 0.1342, 0.2513], ["O", 0.5683, 0.3602, 0.6856], ["O", 0.3862, 0.9517, 0.4134], ["O", 0.5184, 0.0045, 0.801], ["B", 0.1082, 0.3112, 0.4861], ["O", 0.3188, 0.8729, 0.5323], ["O", 0.9265, 0.0224, 0.4474], ["La", 0.7848, 0.2635, 0.7458], ["La", 0.7128, 0.7099, 0.6395], ["B", 0.5043, 0.9874, 0.3799], ["B", 0.8019, 0.9599, 0.7287], ["B", 0.3387, 0.9915, 0.3198], ["O", 0.8539, 0.2268, 0.6513], ["B", 0.8374, 0.6965, 0.2638], ["O", 0.3464, 0.3884, 0.3377], ["B", 0.6133, 0.9996, 0.5986], ["O", 0.595, 0.6176, 0.7123], ["N", 0.8372, 0.877, 0.7102], ["B", 0.5244, 0.3742, 0.4405], ["O", 0.1177, 0.0582, 0.4011], ["B", 0.6131, 0.6562, 0.3808], ["B", 0.9988, 0.8301, 0.5517], ["O", 0.1119, 0.5607, 0.5814], ["O", 0.0156, 0.3339, 0.7514], ["N", 0.9454, 0.6855, 0.2682], ["O", 0.626, 0.0986, 0.4021], ["La", 0.2893, 0.5418, 0.2637], ["La", 0.1579, 0.8518, 0.2349], ["O", 0.003, 0.7136, 0.5467], ["La", 0.1121, 0.3729, 0.6074], ["O", 0.0051, 0.9019, 0.5112], ["N", 0.5162, 0.0151, 0.5799], ["La", 0.7249, 0.0064, 0.8423], ["N", 0.1083, 0.2526, 0.4383], ["N", 0.7217, 0.9956, 0.6139], ["B", 0.8393, 0.2228, 0.2839], ["O", 0.807, 0.4865, 0.7631], ["B", 0.8756, 0.5419, 0.7213], ["N", 0.1347, 0.9292, 0.7157], ["La", 0.0208, 0.6595, 0.6272], ["La", 0.7123, 0.5142, 0.5241], ["O", 0.1841, 0.6636, 0.2555], ["B", 0.2662, 0.6434, 0.6729], ["B", 0.1027, 0.8148, 0.813], ["B", 0.4324, 0.0322, 0.8283], ["B", 0.0582, 0.1106, 0.4305], ["N", 0.3197, 0.0972, 0.2959], ["O", 0.0417, 0.9877, 0.2539], ["N", 0.0176, 0.8567, 0.8235], ["N", 0.1372, 0.2198, 0.7112], ["O", 0.3599, 0.0798, 0.8035], ["B", 0.8721, 0.5185, 0.42], ["O", 0.232, 0.8661, 0.3226], ["B", 0.3741, 0.9685, 0.5678], ["O", 0.5782, 0.9469, 0.9035], ["O", 0.4724, 0.0303, 0.3346], ["B", 0.8005, 0.2729, 0.5188], ["N", 0.8268, 0.5543, 0.3756], ["La", 0.6554, 0.3051, 0.3646], ["O", 0.9099, 0.0861, 0.3438], ["N", 0.592, 0.5309, 0.3576], ["B", 0.4893, 0.9379, 0.2336], ["B", 0.4591, 0.4098, 0.3605], ["B", 0.4495, 0.4438, 0.8183], ["O", 0.5027, 0.5149, 0.6117], ["O", 0.5039, 0.5191, 0.2384], ["N", 0.315, 0.0489, 0.5852], ["O", 0.3584, 0.1656, 0.7052], ["O", 0.7979, 0.2383, 0.831], ["O", 0.6085, 0.328, 0.4537], ["La", 0.1329, 0.1524, 0.3163], ["O", 0.5341, 0.8727, 0.377], ["O", 0.9727, 0.0442, 0.8283], ["N", 0.514, 0.6634, 0.413], ["La", 0.1292, 0.6369, 0.5019], ["O", 0.888, 0.4638, 0.6855], ["O", 0.3556, 0.7693, 0.8899], ["B", 0.8462, 0.1143, 0.6311], ["B", 0.4409, 0.2033, 0.2857], ["O", 0.1478, 0.3048, 0.2542], ["O", 0.571, 0.5111, 0.8301], ["O", 0.8956, 0.4122, 0.4157], ["O", 0.2953, 0.3079, 0.6154], ["La", 0.1406, 0.0694, 0.6471], ["La", 0.3924, 0.4268, 0.698], ["La", 0.1732, 0.106, 0.7836], ["O", 0.6506, 0.8914, 0.5051], ["O", 0.2621, 0.7547, 0.6744], ["B", 0.9281, 0.9092, 0.836], ["O", 0.9655, 0.1185, 0.6175], ["N", 0.7579, 0.7436, 0.3776], ["La", 0.7261, 0.9022, 0.3042], ["O", 0.7804, 0.5573, 0.6097], ["O", 0.8956, 0.5925, 0.4622], ["N", 0.73, 0.7143, 0.2612], ["La", 0.884, 0.0098, 0.5362], ["B", 0.4647, 0.7596, 0.4068], ["O", 0.1522, 0.7728, 0.4219], ["O", 0.4074, 0.9969, 0.8767], ["O", 0.4965, 0.6573, 0.503], ["N", 0.8105, 0.3699, 0.5461], ["O", 0.7605, 0.034, 0.7501], ["O", 0.1689, 0.5025, 0.3374], ["B", 0.4946, 0.2276, 0.6977], ["O", 0.7828, 0.168, 0.4942], ["La", 0.7047, 0.3243, 0.6267], ["La", 0.058, 0.6213, 0.328], ["N", 0.5179, 0.4786, 0.4654], ["N", 0.9246, 0.6835, 0.711], ["La", 0.8712, 0.1905, 0.4053], ["La", 0.97, 0.8318, 0.4264], ["La", 0.2591, 0.4769, 0.4048], ["O", 0.4501, 0.3143, 0.3955], ["B", 0.4015, 0.1797, 0.5783], ["B", 0.2861, 0.815, 0.4184], ["La", 0.7474, 0.6706, 0.7719], ["H", 0.5523, 0.4931, 0.2162], ["H", 0.0652, 0.2624, 0.2353], ["H", 0.9872, 0.9921, 0.2279], ["H", 0.7853, 0.122, 0.2186], ["H", 0.2753, 0.7552, 0.8732], ["H", 0.2605, 0.4034, 0.8046], ["H", 0.7567, 0.7412, 0.8677], ["H", 0.8086, 0.3101, 0.8522]]}, "structure_after_r2scan": {"lattice_angstrom": [[11.424, 0.0, 0.0], [-5.712, 9.894, 0.0], [0.0, 0.0, 27.385]], "sites_fractional": [["W", 0.2056, 0.6789, 0.0681], ["Se", 0.8728, 0.3468, 0.0076], ["Se", 0.8716, 0.3463, 0.1294], ["W", 0.373, 0.0127, 0.0685], ["Se", 0.0388, 0.6797, 0.0074], ["Se", 0.0391, 0.6793, 0.1291], ["W", 0.2052, 0.1798, 0.0686], ["Se", 0.8723, 0.8461, 0.0073], ["Se", 0.8719, 0.8462, 0.1295], ["W", 0.373, 0.5133, 0.0684], ["Se", 0.0393, 0.1801, 0.0074], ["Se", 0.0382, 0.1788, 0.1297], ["W", 0.5392, 0.8455, 0.0676], ["Se", 0.2057, 0.5123, 0.0074], ["Se", 0.2063, 0.5131, 0.1297], ["W", 0.539, 0.3459, 0.0684], ["Se", 0.206, 0.0131, 0.0076], ["Se", 0.2065, 0.0134, 0.1293], ["W", 0.7052, 0.6793, 0.0684], ["Se", 0.3721, 0.3461, 0.0075], ["Se", 0.3723, 0.3461, 0.1294], ["W", 0.873, 0.0132, 0.0682], ["Se", 0.5389, 0.6791, 0.0068], ["Se", 0.5394, 0.6805, 0.1294], ["W", 0.7055, 0.1798, 0.0682], ["Se", 0.3718, 0.8461, 0.0073], ["Se", 0.3727, 0.8441, 0.1284], ["W", 0.8715, 0.5129, 0.0685], ["Se", 0.5386, 0.1792, 0.0072], ["Se", 0.5393, 0.1795, 0.1295], ["W", 0.0388, 0.8464, 0.0683], ["Se", 0.7052, 0.5127, 0.0073], ["Se", 0.705, 0.5127, 0.1296], ["W", 0.039, 0.346, 0.0688], ["Se", 0.7065, 0.0135, 0.0071], ["Se", 0.7054, 0.0125, 0.1287], ["B", 0.5109, 0.6043, 0.4584], ["N", 0.3344, 0.7271, 0.4274], ["B", 0.4145, 0.8676, 0.8933], ["N", 0.7577, 0.8082, 0.8455], ["N", 0.2503, 0.5194, 0.6727], ["La", 0.335, 0.937, 0.7296], ["N", 0.3093, 0.3469, 0.802], ["O", 0.5477, 0.3056, 0.2786], ["O", 0.1558, 0.76, 0.792], ["B", 0.6082, 0.7588, 0.5207], ["O", 0.5553, 0.1517, 0.704], ["B", 0.7407, 0.6176, 0.3651], ["O", 0.6963, 0.735, 0.5464], ["O", 0.5321, 0.7034, 0.2784], ["N", 0.4832, 0.3093, 0.5749], ["O", 0.1449, 0.4483, 0.4885], ["O", 0.8317, 0.2931, 0.3173], ["B", 0.5908, 0.637, 0.2578], ["O", 0.613, 0.9649, 0.249], ["B", 0.4219, 0.3798, 0.6005], ["B", 0.9645, 0.826, 0.7133], ["O", 0.055, 0.238, 0.5302], ["O", 0.9646, 0.867, 0.5985], ["O", 0.4059, 0.9748, 0.2256], ["B", 0.0724, 0.2816, 0.732], ["La", 0.5216, 0.9884, 0.4858], ["N", 0.8819, 0.1716, 0.2468], ["O", 0.5601, 0.3586, 0.6903], ["O", 0.3762, 0.9526, 0.4146], ["O", 0.4744, 0.9614, 0.802], ["B", 0.0974, 0.3099, 0.4878], ["O", 0.3084, 0.8657, 0.5332], ["O", 0.921, 0.0232, 0.448], ["La", 0.791, 0.2675, 0.7423], ["La", 0.7011, 0.6916, 0.6412], ["B", 0.4965, 0.994, 0.3808], ["B", 0.8238, 0.9574, 0.7326], ["B", 0.3303, 0.9987, 0.3208], ["O", 0.8435, 0.2271, 0.6536], ["B", 0.8381, 0.6792, 0.2596], ["O", 0.3471, 0.4074, 0.3371], ["B", 0.6028, 0.0005, 0.5999], ["O", 0.5856, 0.6208, 0.7172], ["N", 0.8806, 0.888, 0.7194], ["B", 0.5274, 0.3856, 0.4364], ["O", 0.1161, 0.0642, 0.4029], ["B", 0.6178, 0.6716, 0.3776], ["B", 0.986, 0.8261, 0.5531], ["O", 0.1007, 0.5612, 0.5858], ["O", 0.019, 0.3382, 0.7559], ["N", 0.9484, 0.6731, 0.2673], ["O", 0.6167, 0.1058, 0.4034], ["La", 0.2925, 0.5401, 0.2689], ["La", 0.1593, 0.847, 0.239], ["O", 0.9927, 0.7109, 0.5505], ["La", 0.1018, 0.3724, 0.608], ["O", 0.9912, 0.8938, 0.5114], ["N", 0.5059, 0.0148, 0.5798], ["La", 0.6851, 0.978, 0.8376], ["N", 0.0996, 0.255, 0.4398], ["N", 0.7123, 0.9966, 0.6148], ["B", 0.8556, 0.2334, 0.2825], ["O", 0.8125, 0.4859, 0.7624], ["B", 0.8654, 0.5474, 0.7183], ["N", 0.1083, 0.9066, 0.7069], ["La", 0.0252, 0.6784, 0.6339], ["La", 0.7066, 0.5127, 0.523], ["O", 0.1942, 0.6702, 0.261], ["B", 0.2633, 0.6391, 0.6709], ["B", 0.0691, 0.789, 0.8073], ["B", 0.3904, 0.9909, 0.8297], ["B", 0.0519, 0.1132, 0.4319], ["N", 0.3109, 0.0979, 0.2925], ["O", 0.0064, 0.9782, 0.2633], ["N", 0.9813, 0.8255, 0.8213], ["N", 0.129, 0.2178, 0.7117], ["O", 0.3236, 0.0471, 0.8063], ["B", 0.8671, 0.5221, 0.4195], ["O", 0.2235, 0.8728, 0.3251], ["B", 0.3631, 0.9646, 0.5679], ["O", 0.546, 0.9141, 0.9023], ["O", 0.4632, 0.0421, 0.3366], ["B", 0.7908, 0.266, 0.5199], ["N", 0.8223, 0.5589, 0.3751], ["La", 0.6509, 0.308, 0.3618], ["O", 0.9121, 0.0967, 0.3434], ["N", 0.5921, 0.5467, 0.353], ["B", 0.5087, 0.9688, 0.2383], ["B", 0.4617, 0.4263, 0.358], ["B", 0.4334, 0.4095, 0.8216], ["O", 0.4943, 0.5092, 0.6159], ["O", 0.499, 0.5113, 0.2366], ["N", 0.3037, 0.0454, 0.5844], ["O", 0.3492, 0.1598, 0.7079], ["O", 0.7689, 0.2124, 0.8272], ["O", 0.6107, 0.3386, 0.449], ["La", 0.1373, 0.1647, 0.3209], ["O", 0.5274, 0.8822, 0.3758], ["O", 0.9529, 0.024, 0.8284], ["N", 0.5201, 0.6782, 0.4111], ["La", 0.1152, 0.6338, 0.5058], ["O", 0.8857, 0.4712, 0.6833], ["O", 0.3202, 0.731, 0.8967], ["B", 0.835, 0.1144, 0.6325], ["B", 0.4307, 0.2049, 0.2814], ["O", 0.1664, 0.3036, 0.2513], ["O", 0.5555, 0.468, 0.8332], ["O", 0.8962, 0.4192, 0.4139], ["O", 0.287, 0.3049, 0.6164], ["La", 0.1328, 0.0685, 0.6462], ["La", 0.382, 0.4216, 0.7008], ["La", 0.1487, 0.0854, 0.7817], ["O", 0.6426, 0.889, 0.509], ["O", 0.266, 0.754, 0.6698], ["B", 0.9016, 0.8875, 0.8351], ["O", 0.9546, 0.1187, 0.6195], ["N", 0.764, 0.7554, 0.3736], ["La", 0.7638, 0.9118, 0.2936], ["O", 0.7684, 0.5519, 0.6084], ["O", 0.8884, 0.5944, 0.4623], ["N", 0.7334, 0.6995, 0.2543], ["La", 0.874, 0.0067, 0.5381], ["B", 0.464, 0.7684, 0.4052], ["O", 0.1434, 0.7658, 0.4212], ["O", 0.3659, 0.9533, 0.878], ["O", 0.4878, 0.6578, 0.5008], ["N", 0.8013, 0.365, 0.5462], ["O", 0.7602, 0.0182, 0.7458], ["O", 0.1556, 0.4862, 0.3406], ["B", 0.4877, 0.2245, 0.702], ["O", 0.774, 0.161, 0.4955], ["La", 0.696, 0.327, 0.6268], ["La", 0.0554, 0.6163, 0.3325], ["N", 0.5211, 0.489, 0.4618], ["N", 0.8841, 0.6786, 0.7067], ["La", 0.8616, 0.1899, 0.4062], ["La", 0.9691, 0.835, 0.4268], ["La", 0.2562, 0.4812, 0.4095], ["O", 0.4515, 0.3273, 0.3914], ["B", 0.3914, 0.1766, 0.5779], ["B", 0.2794, 0.8143, 0.4186], ["La", 0.7278, 0.639, 0.7777], ["H", 0.5329, 0.4491, 0.2351], ["H", 0.0716, 0.2642, 0.241], ["H", 0.0113, 0.0292, 0.2341], ["H", 0.8361, 0.1639, 0.2144], ["H", 0.2369, 0.7148, 0.8817], ["H", 0.2488, 0.3857, 0.8107], ["H", 0.7259, 0.7302, 0.8696], ["H", 0.8136, 0.2888, 0.8488]]}, "definitions": "The barrier for holes is the channel's valence edge less the insulator's, and that for electrons is the insulator's conduction edge less the channel's. By our own rule, the glass's valence edge passes over one filled level for every 20 anions, which in oxides usually puts it 0.2 to 0.7 eV under the highest, and with nitrogen can put it further. Its conduction edge passes over up to as many empty levels that are spread over fewer than ten atoms.", "run_times": ["r²SCAN and HSE06 on the channel in our DFT code, 2 runs (3 to 12 atoms): 24 to 45 s each on 16 vCPUs (AMD EPYC, Intel Xeon).", "melt, quench and vibrations of the glass with PET-MAD, 6 runs (115 atoms): 1,435 to 3,580 s each on 4 vCPUs (AMD EPYC, Intel Xeon).", "r²SCAN relaxation of the glass in our DFT code, 6 runs (115 atoms): 233 to 1,239 s each on 16 vCPUs (AMD EPYC, Intel Xeon).", "levels of the glass in our DFT code, once with HSE06 and twice with dielectric-dependent PBE0, 6 runs (115 atoms): 185 to 329 s each on 16 vCPUs (AMD EPYC).", "melt and quench of the film with PET-MAD, 16 runs (150 atoms): 1,401 to 4,315 s each on 4 vCPUs (AMD EPYC, Intel Xeon).", "relaxation of the sheet on the film with PET-MAD and D3, 16 runs (186 atoms): 376 to 852 s each on 4 vCPUs (AMD EPYC, Intel Xeon).", "r²SCAN+rVV10 relaxation of the stack in our DFT code, 16 runs (186 atoms): 89 to 483 s each on 16 vCPUs (AMD EPYC, Intel Xeon)."]}